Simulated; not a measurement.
{"formula": "MnAu6Zn", "space_group": "C2/m", "property": "magnetic ground state among collinear orders", "method": {"name": "r²SCAN", "program": "dft", "known_error": "On metals of V to Ni other than oxides and halides in our tests, it told rightly whether a magnet has a net moment or is an antiferromagnet in 82 of 96, made strong magnets' net moments 14% too large on average, and gave moments to 13 of 22 that have no magnetic order. Its competing phases and elements may have used any of our builds. Put on one zero, their energies agreed within 0.13 meV per atom in nine of ten, but about one magnetic run in fifty ended in another state."}, "notes": ["The moments are spins alone, and a site's is that within a sphere whose radius is about 0.4 of its atom's shortest bond.", "A label such as Au1 counts that element's sites, in the structure's order.", "The values with spin–orbit coupling rest on a further run, with no atom moved and the spins started along c. All the others leave it out.", "Plain r²SCAN's moments in the antiferromagnetic metals that we tested were about right where the measured ones are large, but 1 to 2 μB too high where those are about 2 μB or less. Plain r²SCAN also gives moments, small or large, to many metals that have no magnetic order."], "caution": "Some of these results are doubtful; see the notes after them.", "structure": {"cell": {"a": 9.179, "b": 4.077, "c": 7.973, "beta": 115.54}, "sites": [["Mn", "2a", 0, 0, 0], ["Au", "4i", 0.2534, 0, 0.876], ["Au", "4i", 0.2403, 0, 0.3717], ["Au", "4i", 0.5039, 0, 0.7438], ["Zn", "2c", 0, 0, 0.5]], "relaxed_in": "r²SCAN", "starting_structure": "a calculated one from the Alexandria database"}, "values": {"magnetic_order": "antiferromagnetic", "kind_of_order_is_decided_in_this_method": true, "net_moment_μB_per_formula_unit": 0.0, "site_moments_μB": {"Mn": [4.31, -4.31], "Au1": [0.03, -0.03]}, "with_spin_orbit": {"sizes_of_spin_moments_μB": {"Mn": 4.3}}, "without_it_on_the_same_k_points": {"sizes_of_spin_moments_μB": {"Mn": 4.31}}, "list_of_orders": [{"order": "the ground state's order (spins opposed in none of the Mn–Mn pairs at 4.10 Å, none at 5.04 Å and all at 7.54 Å)", "energy_meV_per_magnetic_atom": -6.7}, {"order": "parallel spins", "energy_meV_per_magnetic_atom": 0}, {"order": "spins opposed in half of the Mn–Mn pairs at 4.10 Å, 1/4 at 5.04 Å and 1/4 at 7.54 Å", "energy_meV_per_magnetic_atom": 11.0}, {"order": "spins opposed in all of the Mn–Mn pairs at 4.10 Å, half at 5.04 Å and half at 7.54 Å", "energy_meV_per_magnetic_atom": 25}]}, "ground_state": {"method": "r²SCAN", "program": "dft", "energy_above_hull_meV_per_atom": 19}, "notes_on_the_results": {"notes": ["By their coarse meshes of k-points, the list's energies can be several meV off.", "Spins are parallel out to 5.02 Å, and opposed in all of the Mn–Mn pairs at 7.57 Å and in none at 7.65 Å. The spins form alternating (001) layers, 7.2 Å apart.", "This is the lowest state found from six collinear starts. The list's distances and energies, per Mn, are from rougher runs with fewer k-points, on the structure relaxed from parallel spins. With the two compared states relaxed and with the full k-points, this state lies 11.7 meV per Mn below parallel spins. The list leaves out further states, from +27 up."]}}